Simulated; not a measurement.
{"formula": "YBi3O6", "space_group": "R-3", "property": "elastic stiffness", "method": {"name": "r²SCAN, from the stresses under strains of about 1% with the atoms relaxed, at 0 K", "program": "dft", "known_error": "In our tests of r²SCAN on semiconductors and insulators without moments, the bulk modulus was typically 6% from the measured one (167 crystals), and the shear modulus 4%, mostly too high (57)."}, "notes": ["The constants are the independent ones, in Voigt's notation, with x along a and y in the plane of a and b.", "The first three moduli are a polycrystal's, as Hill's means of Reuss's and Voigt's bounds, and they give the sound speeds and the Debye temperature. The hydrostatic bulk modulus is a single crystal's, in the limit of zero pressure. The minimum conductivity is Cahill's estimate of what vibrations alone would carry in the same solid fully disordered, at high temperature, and isn't the crystal's.", "An elastically stable crystal can still have unstable vibrations.", "The values leave out spin–orbit coupling.", "The remaining notes are on the crystal's structure and ground state.", "With spin–orbit coupling a gap in r²SCAN is usually too narrow, so it needn't be nearer the real one than the gap without."], "structure": {"cell": {"a": 10.379, "c": 11.126}, "sites": [["Y", "3a", 0, 0, 0], ["Y", "3b", 0, 0, 0.5], ["Bi", "18f", 0.0496, 0.2561, 0.2078], ["O", "18f", 0.0212, 0.1739, 0.8649], ["O", "18f", 0.0517, 0.2044, 0.3917]], "relaxed_in": "r²SCAN", "starting_structure": "a calculated one from the Materials Project"}, "values": {"bulk_modulus_GPa": 53.6, "shear_modulus_GPa": 32.9, "young_modulus_GPa": 81.9, "poisson_ratio": 0.25, "elastically_stable": true, "elastic_constants_GPa": {"C11": 94.0, "C12": 19.2, "C13": 39.8, "C33": 102, "C44": 33.0, "C14": 0.2, "C15": -4.5}, "density_g_per_cm3": 7.79, "hydrostatic_bulk_modulus_GPa": 53.0, "bulk_modulus_bounds_GPa": [53.0, 54.2], "shear_modulus_bounds_GPa": [32.3, 33.5], "universal_anisotropy_index": 0.2, "bulk_over_shear_modulus": 1.63, "young_moduli_along_x_y_z_GPa": [77.7, 77.7, 74.4], "linear_compressibilities_along_x_y_z_per_TPa": [7.43, 7.43, 3.99], "longitudinal_sound_speed_km_per_s": 3.54, "transverse_sound_speed_km_per_s": 2.05, "mean_sound_speed_km_per_s": 2.28, "debye_temperature_K": 262, "minimum_lattice_thermal_conductivity_W_per_m_K": 0.64}, "ground_state": {"method": "r²SCAN", "program": "dft", "energy_above_hull_meV_per_atom": 88, "magnetic_order": "none"}, "notes_on_the_results": {"notes": ["The remaining notes are on the crystal's structure and ground state.", "Without spin–orbit coupling, a wide gap in r²SCAN of an oxide of Bi is typically within about 10% of the measured edge of absorption."]}, "run_times": {"this_property": ["r²SCAN relaxation in a fixed cell for the elastic constants, 4 runs (20 atoms, 54 k-points, 6 steps): 4 s each on one H100 GPU, summing to 15 s.", "r²SCAN relaxation in a fixed cell for the elastic constants (20 atoms, 54 k-points, 3 steps): 24 s on 4 vCPUs (Intel Xeon 6975P-C).", "Together these used 96 vCPU-seconds and 15 s of an H100."]}}